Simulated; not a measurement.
{"formula": "KTlSiTe2S", "space_group": "C2/m", "property": "electric field gradients and quadrupole couplings", "method": {"name": "r²SCAN+rVV10", "program": "dft", "known_error": "In our tests on 74 crystals, 83 quadrupole couplings of various elements lay typically 10% from the measured ones, and within 25% four times in five, though small ones can be far off."}, "notes": ["The gradients are for atoms at rest. Vzz is the tensor's principal value of largest size. A coupling is the size of eQVzz/h, for the isotope's tabulated quadrupole moment Q (Stone, IAEA, INDC(NDS)-0833, 2021). A site's number counts its element's sites in the structure's order.", "Spin–orbit coupling is left out, which can move the gradients at and beside Tl and Te. In our tests it moved some heavy elements' by next to nothing, and Bi's in Bi₂Se₃ by over half.", "We haven't compared a gradient at Tl with measurement, so the known error doesn't cover it.", "The remaining notes are on the crystal's structure and ground state.", "The gap in r²SCAN+rVV10 is typically 20 to 30% too narrow, by our tests."], "caution": "Some of these results are doubtful; see the notes after them.", "values": {"sites": {"K": {"Vzz_1e21_V_per_m2": 1.16, "asymmetry": 0.61, "Vzz_axis": "at 56° to its shortest bond (to S)", "isotope": "39K", "quadrupole_coupling_size_MHz": 1.69, "highest_NQR_line_MHz": 0.897}, "Tl": {"Vzz_1e21_V_per_m2": 5.72, "asymmetry": 0.98}, "Si": {"Vzz_1e21_V_per_m2": 1.88, "asymmetry": 0.9}, "Te1": {"Vzz_1e21_V_per_m2": 42.9, "asymmetry": 0.05}, "Te2": {"Vzz_1e21_V_per_m2": 46.2, "asymmetry": 0.39}, "S": {"Vzz_1e21_V_per_m2": -12.4, "asymmetry": 0.53, "isotope": "33S", "quadrupole_coupling_size_MHz": 20.8, "highest_NQR_line_MHz": 10.9}}}, "structure": {"cell": {"a": 13.699, "b": 6.93, "c": 10.13, "beta": 125.87}, "sites": [["K", "4i", 0.2405, 0, 0.8475], ["Tl", "4i", 0.389, 0, 0.6139], ["Si", "4i", 0.1029, 0, 0.1713], ["Te", "4i", 0.0869, 0, 0.4009], ["Te", "4i", 0.3111, 0, 0.2483], ["S", "4g", 0, 0.2352, 0]], "relaxed_in": "r²SCAN+rVV10", "starting_structure": "a calculated one from the Open Quantum Materials Database"}, "ground_state": {"method": "r²SCAN+rVV10", "program": "dft", "energy_above_hull_meV_per_atom": 10, "magnetic_order": "none"}, "notes_on_the_results": {"notes": ["Where the asymmetry is near 1, Vzz's sign and axis say little."]}, "run_times": {"this_property": ["r²SCAN+rVV10 single point with electric field gradients (12 atoms, 108 k-points): 12 s on 16 vCPUs (Intel Xeon)."]}}